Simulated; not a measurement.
{"formula": "LiC4PN4F2", "space_group": "Pbcm", "property": "band gap", "method": {"name": "HSE06, without phonons or spin–orbit coupling, but for the values that name the coupling", "program": "dft"}, "structure": {"cell": {"a": 5.774, "b": 17.909, "c": 7.605}, "sites": [["Li", "4d", 0.1227, 0.1466, 0.25], ["C", "4d", 0.3059, 0.9791, 0.25], ["C", "4d", 0.449, 0.2883, 0.25], ["C", "8e", 0.2163, 0.6427, 0.579], ["P", "4d", 0.4288, 0.8839, 0.25], ["N", "4d", 0.2315, 0.0387, 0.25], ["N", "4d", 0.3614, 0.2305, 0.25], ["N", "8e", 0.0893, 0.6549, 0.0341], ["F", "8e", 0.3923, 0.0928, 0.5988]], "relaxed_in": "r²SCAN", "starting_structure": "a calculated one from the Materials Cloud three-dimensional crystals database, as copied in the data set Massive Atomic Diversity"}, "values": {"band_gap_eV": 7.42, "gap_type": "direct", "valence_top_at": "Γ", "conduction_bottom_at": "Γ", "least_direct_gap_eV": 7.42, "band_gap_with_spin_orbit_eV": 7.42}, "ground_state": {"method": "r²SCAN", "program": "dft", "energy_above_hull_meV_per_atom": 553, "band_gap_eV": 6.29, "magnetic_order": "none"}, "notes_on_the_results": {"notes": ["Spin–orbit coupling doesn't change the gap in r²SCAN on this structure, and so is taken not to change HSE06's."], "on_the_method": {"known_error": "In our tests on 19 halides to which it gave over 6 eV, HSE06 was 2 eV narrower than the measured gap on average."}}, "run_times": {"this_property": ["HSE06 single point with band energies (48 atoms, 8 k-points, bands at 4 k-points): 38 s on 32 vCPUs (Intel Xeon).", "r²SCAN+SOC single point with band energies (48 atoms, 12 k-points, with a search for the band edges over many further k-points): 28 s on 16 vCPUs (Intel Xeon).", "Together these used 28 vCPU-minutes.", "Of these, the runs added for a study of the band edges with spin–orbit coupling (methods run: r²SCAN+SOC) used 7.5 vCPU-minutes.", "A calculation may also rest on runs that weren't added for it."]}}